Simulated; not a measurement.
{"material": "amorphous SiO₂/largely crystalline HfO₂ with an oxide layer of 75% Sc and 25% Bi", "family": "dipole layers between amorphous silica and largely crystalline hafnia", "design": {"dopant": "Bi", "codopant": "Sc", "share": 75}, "added_cations_1e14_per_cm2": {"Bi": 1.81, "Sc": 5.44}, "method": "Learned potentials made this structure. NEP89 quenched the two films, and PET-MAD relaxed them, and then, with every mass set to 25 u, melted the middle of the stack at 5000 K, held it at 3200 K for 4.5 ps, cooled it to 1400 K in 9 ps and then to 100 K, and relaxed it. r²SCAN at 500 eV (PAW, Γ point, dipole correction) then relaxed it for up to 12 steps, towards 0.12 eV/Å. Atoms tagged 0 stayed where the potentials put them, and those tagged 2 moved as one body. The undoped stacks' and crystalline oxides' values were calculated beforehand in the DFT code, with the same PAW files. A threshold shift is the vacuum step of a blank, which is the same stack with a layer of HfO₂, less this stack's.", "check_against_measurements": "This method missed its check: for six elements, differences between mean shifts were 0.32 V off, where 0.25 was allowed and predicting no change gives 0.44. That supports a large change's direction, and not its size. The other quantities are unchecked. No measured shift was compared for Bi. Measured with Sc alone, in other stacks: −0.05 V for a whole film of its oxide, with fixed charge taken out (Adachi et al., ECS Transactions 11(4), 157, 2007).", "limits": "There is no silicon channel, gate metal or fixed charge, and the layer was put at the interface by hand. The potentials have no explicit long-range electrostatics. PET-MAD's energies favour large dipoles more than r²SCAN's do, so it probably exaggerates differences between layers. The slab's free faces can set its gap. The melt's height is fixed by an assumed volume for each oxide, which the added thickness mostly repeats.", "note": "This is one small glass. Its step scatters from glass to glass by 0.6 to 1.2 V, depending on the layer, so only the mean of many is a prediction. A state's shares are as the DFT code divides it among the atoms, and another division would give other shares.", "zero_of_the_shifts": "The blank only adds HfO₂ to HfO₂, which should shift nothing, yet its vacuum step lies 0.26 ± 0.05 V from that of the stack with no layer, for an unknown cause. So the zero of these shifts is unsure by about that much, and those from the blank were mostly more negative than the measured ones.", "threshold_shift_of_all_cells_V": {"mean": -0.292, "standard_error": 0.066, "cells": 126, "mean_from_the_stack_with_no_layer": -0.022}, "r2SCAN": {"vacuum_step_hafnia_less_silica_eV": -1.357, "slab_gap_eV": 3.243, "highest_filled_state_shares": {"O": 0.92, "Si": 0.02, "Hf": 0.03, "Sc": 0.03, "Bi": 0.0}, "lowest_empty_state_shares": {"O": 0.45, "Si": 0.0, "Hf": 0.13, "Sc": 0.01, "Bi": 0.41}, "threshold_shift_V": -0.261, "largest_force_left_eV_per_angstrom": 0.107, "dopants": {"Bi": {"effective_coordination_number": 4.18, "oxygen_bond_angstrom": 2.267, "share_of_its_oxygens_on_Si": 0.33, "share_of_its_oxygens_on_Hf": 0.78}, "Sc": {"effective_coordination_number": 4.6, "oxygen_bond_angstrom": 2.075, "share_of_its_oxygens_on_Si": 0.67, "share_of_its_oxygens_on_Hf": 0.59}}, "Si_O_Si_bridges": 38, "oxygens_on_one_Si": 20, "O_O_bonds": 0}, "structure_from_the_learned_potentials": {"cell_angstrom": [10.5, 10.5, 29.0], "elements": "O O O O O O Si Si O Si Si O Si Si O O O Si O O O O O Si O Si O O O O O O Si O O Si Si Si O Si O O O O Si O O O Si O O Si Si Si O Si O O O Si O Si O O O Si O O O Si O O O Hf O Hf O O Hf O O O O O Hf Hf O O O O O O Hf O Hf O O O O Hf O O O O O O Hf Hf Hf Hf O O Hf O O O Hf Hf O O O Hf O O O Hf Hf Hf O Hf O O O Hf Hf O O Hf O O O O O Hf Sc Sc O O O O O O O O O O Bi O Bi Sc Sc Sc O Sc", "tags": "01001011010111000000111110000110010111011001010100001110001000111111111121122112221212221211211211112221111212112222212221212222212112111211211111111111111111111111", "positions_angstrom": [[6.141, 8.973, 7.358], [7.486, 4.713, 15.494], [9.391, 1.949, 9.118], [10.166, 5.298, 6.312], [1.202, 7.795, 9.881], [6.963, 2.756, 8.471], [8.333, 3.22, 9.225], [3.522, 8.483, 12.627], [1.742, 6.793, 5.54], [6.373, 7.111, 12.211], [8.683, 5.002, 6.919], [8.674, 0.191, 11.176], [8.608, 9.447, 12.342], [5.091, 1.346, 14.948], [5.403, 3.307, 6.513], [3.148, 7.397, 7.717], [1.824, 9.548, 8.041], [3.17, 6.574, 6.313], [3.683, 3.306, 8.491], [4.172, 9.455, 9.108], [5.832, 0.109, 11.102], [10.097, 9.03, 12.705], [10.359, 7.222, 14.879], [3.621, 2.947, 10.065], [3.45, 6.158, 10.097], [0.199, 6.823, 6.063], [8.494, 9.266, 6.634], [4.538, 7.1, 5.584], [6.724, 8.22, 5.063], [3.833, 1.368, 10.144], [7.689, 3.117, 13.142], [7.877, 6.436, 6.697], [0.592, 8.653, 8.628], [2.238, 3.193, 10.854], [10.077, 9.801, 9.112], [9.023, 0.402, 9.577], [2.015, 6.65, 10.684], [1.187, 4.17, 16.04], [7.638, 0.006, 8.873], [8.791, 3.884, 12.185], [5.931, 0.008, 15.377], [3.407, 5.007, 6.564], [8.854, 4.558, 8.492], [1.004, 5.43, 10.9], [5.357, 8.448, 6.002], [9.073, 5.36, 12.702], [4.016, 9.436, 6.344], [4.825, 7.909, 16.85], [8.147, 7.855, 5.852], [7.968, 3.675, 6.233], [6.979, 1.038, 6.525], [7.304, 10.127, 7.346], [4.377, 10.391, 10.452], [4.937, 5.469, 10.001], [7.632, 8.165, 12.016], [4.506, 4.257, 7.48], [0.11, 7.644, 7.465], [5.345, 5.358, 8.393], [2.053, 5.587, 15.808], [3.329, 9.028, 7.792], [9.567, 7.525, 5.085], [6.842, 2.643, 6.861], [10.262, 3.217, 11.861], [1.818, 8.993, 16.41], [5.024, 7.906, 12.68], [0.597, 10.012, 16.86], [4.834, 3.935, 10.565], [3.59, 0.861, 15.307], [6.028, 6.364, 10.797], [1.176, 4.031, 11.761], [2.489, 7.213, 12.204], [3.392, 9.678, 11.568], [10.379, 3.557, 23.935], [3.892, 6.01, 17.026], [7.508, 7.658, 19.275], [10.377, 10.248, 22.41], [5.128, 9.129, 22.122], [9.971, 7.583, 19.77], [8.639, 5.952, 19.582], [5.127, 6.407, 21.923], [5.128, 3.878, 22.113], [6.876, 3.558, 23.932], [2.104, 2.913, 15.819], [8.627, 9.133, 22.117], [5.131, 0.667, 19.659], [6.877, 4.996, 22.403], [10.38, 6.364, 23.875], [10.375, 1.114, 23.886], [5.772, 2.508, 19.386], [1.627, 9.128, 22.118], [10.447, 5.08, 20.27], [3.413, 4.857, 20.342], [1.627, 7.655, 23.507], [3.28, 10.406, 20.295], [7.942, 10.206, 15.662], [8.628, 3.883, 22.121], [10.093, 9.095, 17.756], [3.808, 4.17, 17.84], [8.269, 1.674, 16.056], [5.879, 4.131, 14.201], [5.135, 1.157, 21.926], [8.628, 6.41, 21.92], [3.374, 8.804, 23.937], [6.804, 10.227, 20.251], [5.68, 5.852, 18.097], [4.367, 0.375, 17.824], [5.186, 4.405, 19.467], [1.628, 2.409, 23.511], [8.808, 2.419, 19.968], [5.127, 7.657, 23.509], [2.94, 8.778, 14.101], [10.241, 10.195, 15.464], [10.38, 4.994, 22.403], [3.378, 6.361, 23.879], [1.632, 6.405, 21.921], [10.376, 8.805, 23.934], [3.377, 10.242, 22.408], [6.887, 7.51, 17.277], [6.877, 6.364, 23.878], [6.878, 8.806, 23.935], [8.629, 1.162, 21.926], [1.526, 0.931, 19.742], [1.629, 3.876, 22.117], [5.28, 2.731, 15.805], [3.379, 3.555, 23.934], [3.378, 4.994, 22.404], [8.627, 7.66, 23.505], [5.129, 2.41, 23.508], [3.38, 1.113, 23.878], [8.648, 9.419, 19.325], [1.624, 1.155, 21.928], [6.701, 6.061, 13.394], [0.728, 4.225, 17.632], [6.878, 10.248, 22.41], [8.65, 3.528, 16.54], [10.475, 10.157, 20.317], [4.457, 4.554, 12.982], [8.628, 2.41, 23.512], [8.706, 0.935, 18.862], [0.27, 2.549, 19.979], [6.882, 1.115, 23.886], [10.17, 4.248, 15.416], [2.722, 2.429, 19.175], [1.668, 4.202, 19.389], [8.534, 6.202, 14.407], [3.472, 2.249, 17.058], [7.978, 3.524, 10.761], [5.449, 1.894, 13.468], [7.874, 10.373, 13.489], [2.197, 6.314, 18.53], [1.252, 0.687, 17.727], [7.719, 7.98, 15.463], [8.512, 3.801, 18.56], [4.641, 5.455, 15.314], [7.458, 9.476, 17.525], [8.638, 6.213, 17.497], [0.215, 6.923, 16.977], [6.98, 4.966, 20.328], [1.543, 7.729, 20.046], [6.904, 1.3, 12.259], [0.793, 8.832, 14.245], [3.89, 9.6, 16.223], [1.686, 4.412, 13.222], [3.103, 5.562, 13.819]]}, "structure_after_r2SCAN": {"cell_angstrom": [10.5, 10.5, 29.0], "elements": "O O O O O O Si Si O Si Si O Si Si O O O Si O O O O O Si O Si O O O O O O Si O O Si Si Si O Si O O O O Si O O O Si O O Si Si Si O Si O O O Si O Si O O O Si O O O Si O O O Hf O Hf O O Hf O O O O O Hf Hf O O O O O O Hf O Hf O O O O Hf O O O O O O Hf Hf Hf Hf O O Hf O O O Hf Hf O O O Hf O O O Hf Hf Hf O Hf O O O Hf Hf O O Hf O O O O O Hf Sc Sc O O O O O O O O O O Bi O Bi Sc Sc Sc O Sc", "tags": "01001011010111000000111110000110010111011001010100001110001000111111111121122112221212221211211211112221111212112222212221212222212112111211211111111111111111111111", "positions_angstrom": [[6.141, 8.973, 7.358], [7.41, 4.761, 15.467], [9.391, 1.949, 9.118], [10.166, 5.298, 6.312], [1.199, 7.79, 9.871], [6.963, 2.756, 8.471], [8.335, 3.216, 9.221], [3.474, 8.492, 12.595], [1.742, 6.793, 5.54], [6.326, 7.145, 12.185], [8.683, 5.002, 6.919], [8.645, 0.216, 11.162], [8.549, 9.485, 12.322], [5.0, 1.39, 14.873], [5.403, 3.307, 6.513], [3.148, 7.397, 7.717], [1.824, 9.548, 8.041], [3.17, 6.574, 6.313], [3.683, 3.306, 8.491], [4.172, 9.455, 9.108], [5.803, 0.123, 11.099], [10.035, 9.06, 12.681], [10.264, 7.295, 14.864], [3.609, 2.952, 10.066], [3.423, 6.131, 10.067], [0.199, 6.823, 6.063], [8.494, 9.266, 6.634], [4.538, 7.1, 5.584], [6.724, 8.22, 5.063], [3.807, 1.371, 10.131], [7.665, 3.148, 13.131], [7.877, 6.436, 6.697], [0.592, 8.653, 8.628], [2.223, 3.199, 10.85], [10.077, 9.801, 9.112], [9.024, 0.405, 9.571], [1.998, 6.631, 10.66], [1.101, 4.226, 15.98], [7.638, 0.006, 8.873], [8.767, 3.907, 12.174], [5.838, 0.056, 15.314], [3.407, 5.007, 6.564], [8.854, 4.558, 8.492], [0.972, 5.422, 10.874], [5.357, 8.448, 6.002], [9.038, 5.392, 12.669], [4.016, 9.436, 6.344], [4.726, 7.948, 16.795], [8.147, 7.855, 5.852], [7.968, 3.675, 6.233], [6.979, 1.038, 6.525], [7.304, 10.127, 7.346], [4.353, 10.399, 10.446], [4.92, 5.468, 9.994], [7.582, 8.198, 12.002], [4.506, 4.257, 7.48], [0.11, 7.644, 7.465], [5.345, 5.358, 8.393], [1.972, 5.637, 15.776], [3.329, 9.028, 7.792], [9.567, 7.525, 5.085], [6.842, 2.643, 6.861], [10.233, 3.229, 11.855], [1.705, 9.059, 16.345], [4.981, 7.94, 12.655], [0.474, 10.057, 16.802], [4.833, 3.931, 10.562], [3.498, 0.904, 15.229], [5.996, 6.389, 10.777], [1.151, 4.036, 11.747], [2.467, 7.214, 12.164], [3.347, 9.695, 11.55], [10.307, 3.568, 23.876], [3.818, 6.047, 16.991], [7.432, 7.685, 19.226], [10.305, 10.258, 22.351], [5.056, 9.14, 22.064], [9.893, 7.604, 19.703], [8.546, 5.971, 19.519], [5.055, 6.418, 21.864], [5.056, 3.888, 22.054], [6.804, 3.569, 23.874], [2.005, 2.956, 15.782], [8.555, 9.143, 22.058], [5.054, 0.681, 19.589], [6.805, 5.007, 22.344], [10.308, 6.374, 23.816], [10.303, 1.125, 23.828], [5.666, 2.529, 19.342], [1.554, 9.138, 22.059], [10.364, 5.106, 20.211], [3.335, 4.845, 20.292], [1.555, 7.666, 23.448], [3.208, 10.446, 20.243], [7.847, 10.26, 15.627], [8.556, 3.893, 22.062], [9.974, 9.125, 17.687], [3.766, 4.201, 17.783], [8.16, 1.73, 16.023], [5.816, 4.178, 14.16], [5.063, 1.167, 21.867], [8.555, 6.42, 21.862], [3.302, 8.814, 23.878], [6.719, 10.244, 20.202], [5.597, 5.908, 18.072], [4.25, 0.403, 17.759], [5.104, 4.435, 19.417], [1.555, 2.419, 23.453], [8.731, 2.471, 19.936], [5.055, 7.667, 23.451], [2.882, 8.771, 14.068], [10.122, 10.25, 15.409], [10.308, 5.005, 22.345], [3.306, 6.371, 23.82], [1.56, 6.415, 21.862], [10.304, 8.815, 23.875], [3.305, 10.252, 22.35], [6.783, 7.568, 17.228], [6.805, 6.375, 23.819], [6.806, 8.816, 23.877], [8.556, 1.173, 21.867], [1.445, 0.962, 19.682], [1.557, 3.886, 22.058], [5.175, 2.766, 15.745], [3.307, 3.566, 23.875], [3.306, 5.004, 22.345], [8.555, 7.67, 23.446], [5.057, 2.421, 23.449], [3.308, 1.124, 23.819], [8.56, 9.452, 19.282], [1.552, 1.166, 21.87], [6.651, 6.098, 13.368], [0.631, 4.263, 17.573], [6.806, 10.258, 22.352], [8.585, 3.573, 16.492], [10.42, 10.156, 20.254], [4.416, 4.639, 12.928], [8.556, 2.42, 23.453], [8.622, 0.976, 18.853], [0.193, 2.57, 19.957], [6.81, 1.126, 23.827], [10.09, 4.316, 15.349], [2.612, 2.459, 19.066], [1.582, 4.231, 19.324], [8.474, 6.244, 14.369], [3.394, 2.298, 17.0], [7.961, 3.526, 10.751], [5.394, 1.948, 13.41], [7.81, 10.414, 13.46], [2.137, 6.317, 18.504], [1.11, 0.726, 17.682], [7.625, 8.028, 15.43], [8.433, 3.836, 18.507], [4.567, 5.474, 15.284], [7.346, 9.537, 17.494], [8.561, 6.255, 17.433], [0.114, 6.971, 16.942], [6.906, 4.967, 20.278], [1.456, 7.756, 19.976], [6.873, 1.355, 12.226], [0.731, 8.888, 14.216], [3.796, 9.643, 16.153], [1.652, 4.425, 13.208], [3.05, 5.607, 13.796]]}, "run_times": ["melt and quench of 2 cells with the learned potential PET-MAD, 64 runs (164 atoms): 3,296 to 5,388 s each on 4 vCPUs (AMD EPYC).", "r²SCAN relaxation, 126 runs (164 atoms): 92 to 1,962 s each on 16 vCPUs (AMD EPYC, Intel Xeon).", "HSE06 single point, 4 runs (164 atoms): 405 to 858 s each on 16 vCPUs (AMD EPYC, Intel Xeon)."]}